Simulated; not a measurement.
{"formula": "Pb2PuI6", "space_group": "C2/m", "property": "band gap", "method": {"name": "HSE06, without phonons or spin–orbit coupling", "program": "dft", "known_error": "We have no test on such magnets, and in our tests on four magnetic dioxides of actinides HSE06 missed the measured gap by 0.3 eV on average."}, "notes": ["The least direct gap is taken within one spin.", "Spin–orbit coupling, which is left out, may narrow or close this gap.", "In our tests on 186 insulators with lead, it took 0.3 eV off the gap in the median, and up to 1.4.", "HSE06 with spin–orbit coupling isn't set up here for magnets.", "Coordinates of k are in the reciprocal axes of the conventional cell.", "The remaining notes are on the crystal's structure and ground state.", "A partly filled 5f shell has several states in r²SCAN, and a calculation can end in one that is up to 0.1 eV per atom above the lowest, with another gap and another ranking of the magnetic orders. In our tests, r²SCAN's volumes for metals with moments on plutonium ran from 6% too small to 10% too large.", "The ground state's moments on plutonium are the spins alone, without the orbital moments that spin–orbit coupling brings. The real moments on plutonium, and their order, may be quite different, and in many such metals they vanish.", "DFT can miss strong correlation in the 5f bands of plutonium, so the real states at the Fermi level may be quite different.", "Without a U, r²SCAN+rVV10 can turn an insulating oxide or halide with moments into a metal.", "r²SCAN+rVV10 can give a metal moments that are too large, or that the real one lacks, and can choose the wrong order."], "caution": "The crystal's structure or ground state is in some doubt; see the notes after the results.", "values": {"band_gap_eV": 0.83, "gap_type": "between opposite spins", "valence_top_at": "zone-boundary point k = (0, 0, 0.5)", "conduction_bottom_at": "zone-boundary point k = (1, 0, −0.5)", "least_direct_gap_eV": 0.9, "least_direct_gap_at": "zone-boundary point k = (1, 0, −0.5)", "band_gap_with_spin_orbit_eV": null}, "structure": {"cell": {"a": 16.104, "b": 4.576, "c": 10.582, "beta": 101.54}, "sites": [["Pb", "4i", 0.3331, 0, 0.6669], ["Pu", "2a", 0, 0, 0], ["I", "4i", 0.0223, 0, 0.3087], ["I", "4i", 0.3113, 0, 0.356], ["I", "4i", 0.358, 0, 0.9784]], "relaxed_in": "r²SCAN+rVV10", "starting_structure": "a calculated one from the Alexandria database"}, "ground_state": {"method": "r²SCAN+rVV10", "program": "dft", "energy_above_hull_meV_per_atom": 55, "band_gap_eV": 0.0, "band_gap_with_spin_orbit_eV": 0.0, "magnetic_order": "ferromagnetic", "kind_of_order_is_decided_in_this_method": false}, "notes_on_the_results": {"notes": ["The valence top is in the majority spin, and the conduction bottom in the other.", "The structure was relaxed as a metal's, since r²SCAN+rVV10 leaves it no gap.", "The remaining notes are on the crystal's structure and ground state.", "The magnetic order is undecided, since the lowest states are too close to rank with confidence.", "The magnetic order is in doubt, since the runs that ranked the orders may have filled the orbitals differently.", "Spin–orbit coupling takes the ground state's density of states at the Fermi level from 0.09 to 0.57 per eV per atom. So large a change may come from a sharp peak, and is then unreliable."]}, "run_times": {"this_property": ["HSE06 single point with band energies, 3 runs (9 atoms, 48 k-points, spin-polarised): from 10 min (bands at 5 k-points) to 24 min (bands at 2 k-points) on 32 vCPUs (Intel Xeon), summing to 46 min.", "PBEsol+U single point, 2 runs (9 atoms, 10 k-points, spin-polarised): 30 to 36 s each on 4 vCPUs (Intel Xeon).", "PBEsol+U search for the lowest filling of the orbitals (9 atoms, 10 k-points, spin-polarised, light settings): 25 s on 4 vCPUs (Intel Xeon).", "Together these used 24 vCPU-hours."]}}